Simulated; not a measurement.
{"formula": "CH6N6O5", "space_group": "P-1", "property": "effective masses", "method": {"name": "r²SCAN+rVV10 without spin–orbit coupling or phonons, as the bare bands' conductivity masses, averaged over each edge's carriers at 300 K", "program": "The DFT code and BoltzTraP2 26.3.1"}, "notes": ["A carrier's mass is the harmonic mean over directions.", "The distance to the next band is the least at one k-point, among the states within 0.1 eV of the edge.", "Values are capped at 50 mₑ. A heavier mass is only rough, and the interpolation's noise can make it far too light.", "Coordinates of k are in the reciprocal axes of the conventional cell.", "The remaining notes are on the crystal's structure and ground state.", "In a crystal of molecules, the gap in r²SCAN+rVV10 was typically 35 to 45% narrower than by G₀W₀ in our tests."], "caution": "Some of these results are doubtful; see the notes after them.", "values": {"electron_mass_mₑ": 19, "electron_masses_by_direction_mₑ": {"at 9° from [01−1]": 8.6, "at 2° from [011]": 29, "normal to the bc plane": "over 50"}, "electron_density_of_states_mass_mₑ": 18, "effective_density_of_conduction_states_at_300_K_per_cm3": 1.9e+21, "conduction_bottom_at": "near k = (0.55, 0.12, 0.23)", "distance_to_the_next_conduction_band_eV": 0.15, "hole_mass_mₑ": 13, "hole_masses_by_direction_mₑ": {"at 14° from the normal to the bc plane": 8.5, "at 26° from [11−1]": 15, "at 5° from c": 23}, "hole_density_of_states_mass_mₑ": 13, "effective_density_of_valence_states_at_300_K_per_cm3": 1.2e+21, "valence_top_at": "near k = (0.12, 0.46, 0.42)", "distance_to_the_next_valence_band_eV": 0.01}, "structure": {"cell": {"a": 7.109, "b": 6.997, "c": 7.79, "alpha": 63.9, "beta": 64.99, "gamma": 66.63}, "sites": [["C", "2i", 0.1077, 0.239, 0.0578], ["H", "2i", 0.0181, 0.3016, 0.8225], ["H", "2i", 0.0838, 0.2441, 0.393], ["H", "2i", 0.293, 0.0212, 0.3733], ["H", "2i", 0.2731, 0.3345, 0.7649], ["H", "2i", 0.3368, 0.2663, 0.3172], ["H", "2i", 0.3665, 0.3459, 0.0065], ["O", "2i", 0.1556, 0.6086, 0.4235], ["O", "2i", 0.224, 0.8094, 0.983], ["O", "2i", 0.318, 0.9854, 0.6654], ["O", "2i", 0.4238, 0.7363, 0.3509], ["O", "2i", 0.47, 0.4834, 0.2377], ["N", "2i", 0.0423, 0.8514, 0.783], ["N", "2i", 0.1254, 0.3193, 0.8642], ["N", "2i", 0.1978, 0.8813, 0.8153], ["N", "2i", 0.2413, 0.1903, 0.3113], ["N", "2i", 0.2637, 0.2491, 0.1072], ["N", "2i", 0.3475, 0.6112, 0.3385]], "relaxed_in": "r²SCAN+rVV10", "starting_structure": "a measured one from the Crystallography Open Database"}, "ground_state": {"method": "r²SCAN+rVV10", "program": "dft", "energy_above_hull_meV_per_atom": 491, "magnetic_order": "none"}, "notes_on_the_results": {"notes": ["Electrons, whose edge lies at a point near k = (0.55, 0.12, 0.23): 8.57 mₑ at 9° from [01−1], 28.8 at 2° from [011] and 190 normal to the bc plane, with a harmonic mean of 19.1. Their density-of-states mass, with all bands and valleys, is 18.0 mₑ. At the edge's own wavevector, the next band lies 0.37 eV higher. Among the states within 0.1 eV of the edge, that vertical distance falls to about 0.15 eV.", "HSE06 puts the valence top at zone-boundary point k = (0, 0.5, 0.5), so the holes' masses may differ from these.", "The remaining notes are on the crystal's structure and ground state.", "Its volume ends 7% smaller than in the measured structure from which it began. The calculation leaves out thermal and zero-point expansion.", "Learned potentials relaxed some other structures of this formula and put them higher, and DFT didn't calculate them, so one may still be lower."], "on_the_method": {"known_error": "We have no test on crystals of molecules or on bands as narrow as its electrons' and holes', whose masses depend strongly on the functional, and whose real carriers often hop as small polarons."}}, "run_times": {"this_property": ["r²SCAN+rVV10 single point with band energies, 6 runs (36 atoms, 36 k-points): from 4 s (bands at 2 k-points) to 18 s (bands at 320 k-points) on 16 vCPUs (AMD EPYC), summing to 71 s.", "BoltzTraP2, band interpolation and Boltzmann transport (36 atoms, 7 bands, 424 irreducible k-points): 7 s on 4 vCPUs (Intel Xeon).", "Together these used 19 vCPU-minutes."]}}